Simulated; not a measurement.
{"formula": "Na2Ca3Al2F14", "space_group": "I2_13", "property": "phonon spectrum", "method": {"name": "harmonic phonons by finite displacements in r²SCAN", "program": "The DFT code for the forces and phonopy 4.13 for the interpolation, with our own scripts for the force constants and sums", "known_error": "In our tests of r²SCAN on insulators without moments, the highest optical frequency at Γ, without any longitudinal shift, was typically 1.3% from the measured one (91 crystals) and the entropy at 298 K 1.2% (62), with nine in ten within about 6 and 4%, but one soft polar mode was 30% too low."}, "notes": ["The force constants are from frozen waves at 3 distinct wavevectors, on a superlattice that is at least 17 Å across.", "The LO–TO splitting is from Born charges and ε∞ found by perturbation theory with r²SCAN.", "The optical frequencies at Γ are without the shift of the longitudinal modes.", "The sums over the modes are given whether or not the crystal survives to each temperature, and leave out anharmonicity and thermal expansion.", "An instability between the calculated wavevectors could be missed, as could a weak one to a uniform strain.", "The Debye temperature is that of a Debye spectrum with the same mean frequency, and can lie far from the usual one, which rests on the sound waves.", "The dispersion's lines are in the reciprocal axes of the conventional cell, and run from Γ up to the wave that doubles the primitive cell. A point with * is interpolated, which is least sure for the lowest branches, and can make a real mode imaginary. At ζ = 0 the longitudinal modes have their shift for that direction. Only the lowest and the highest modes are listed, and … stands for the rest.", "The remaining notes are on the crystal's structure and ground state.", "The gap of a halide in r²SCAN is typically 25 to 35% too narrow, by our tests."], "values": {"has_imaginary_modes": false, "highest_frequency_cm-1": 685, "optical_frequencies_at_gamma_cm-1": [82, 82, 82, 93, 93, 93, 104, 104, 109, 109, 109, 113, 113, 113, 114, 124, 124, 126, 126, 126, 135, 135, 135, 146, 158, 158, 162, 162, 162, 182, 182, 182, 191, 191, 191, 198, 206, 206, 206, 211, 211, 212, 212, 212, 222, 222, 222, 229, 239, 239, 239, 249, 256, 256, 256, 265, 265, 270, 270, 270, 282, 282, 282, 307, 307, 307, 314, 317, 317, 317, 320, 320, 320, 332, 332, 333, 333, 333, 349, 349, 349, 355, 355, 357, 365, 365, 365, 387, 387, 387, 399, 399, 403, 403, 403, 411, 411, 411, 423, 432, 432, 432, 445, 445, 448, 448, 448, 540, 540, 540, 542, 599, 599, 599, 608, 608, 608, 635, 635, 637, 638, 638, 638], "highest_longitudinal_frequency_at_gamma_cm-1": 685, "frequencies_at_zone_boundary_cm-1": {"N": [58, 62, 69, 72, 81, 88, 93, 94, 95, 101, 104, 104, 110, 112, 115, 116, 118, 120, 121, 122, 122, 127, 138, 139, 141, 144, 148, 150, 155, 156, 162, 164, 165, 170, 180, 187, 191, 191, 197, 198, 203, 204, 207, 208, 214, 216, 220, 224, 229, 231, 233, 239, 242, 244, 244, 247, 254, 255, 258, 262, 263, 265, 270, 278, 283, 298, 309, 309, 312, 315, 318, 319, 320, 323, 325, 326, 332, 333, 338, 338, 341, 341, 347, 348, 353, 355, 362, 365, 374, 376, 389, 394, 397, 398, 399, 402, 403, 408, 411, 412, 418, 420, 425, 425, 439, 442, 443, 446, 458, 459, 538, 541, 546, 547, 601, 604, 609, 610, 616, 619, 620, 628, 638, 647, 662, 669], "H": [62, 62, 85, 85, 85, 89, 89, 94, 98, 98, 98, 116, 116, 116, 124, 124, 124, 127, 127, 127, 132, 139, 139, 139, 150, 150, 151, 152, 152, 152, 159, 159, 159, 162, 162, 171, 171, 171, 187, 187, 187, 215, 215, 216, 218, 218, 218, 229, 234, 234, 234, 237, 237, 237, 248, 248, 248, 259, 259, 259, 259, 259, 276, 276, 276, 315, 315, 315, 315, 315, 315, 318, 318, 318, 320, 324, 324, 325, 325, 325, 342, 342, 342, 352, 361, 361, 361, 389, 389, 389, 389, 389, 393, 393, 393, 403, 406, 406, 406, 416, 416, 416, 426, 426, 438, 438, 438, 464, 464, 464, 536, 544, 544, 544, 598, 598, 605, 605, 605, 612, 615, 615, 615, 681, 681, 681]}, "dispersion_cm-1": {"(ζ, 0, 0)": {"ζ = 0": [0, 0, 0, 82, 82, 91, 93, 93, 94, 104, 104, 109, 109, 111, 113, 113, 114, 114, 124, 124, 126, 126, 126, 135, 135, 136, "…", 635, 635, 635, 637, 638, 638, 685], "ζ = 1/2*": [50, 52, 72, 82, 82, 84, 85, 96, 100, 100, 103, 106, 108, 113, 115, 116, "…", 625, 625, 626, 658, 659, 683], "ζ = 1": [62, 62, 85, 85, 85, 89, 89, 94, 98, 98, 98, 116, 116, 116, 124, 124, 124, 127, 127, 127, 132, 139, 139, 139, 150, 150, 151, 152, 152, 152, 159, 159, 159, 162, 162, "…", 598, 598, 605, 605, 605, 612, 615, 615, 615, 681, 681, 681]}, "(ζ, ζ, 0)": {"ζ = 0": [0, 0, 0, 82, 82, 91, 93, 93, 94, 104, 104, 109, 109, 111, 113, 113, 114, 114, 124, 124, 126, 126, 126, 135, 135, 136, "…", 635, 635, 635, 637, 638, 638, 685], "ζ = 1/4*": [32, 37, 64, 80, 81, 85, 90, 91, 98, 100, 107, 107, 109, 110, 112, "…", 633, 636, 643, 647, 680], "ζ = 1/2": [58, 62, 69, 72, 81, 88, 93, 94, 95, 101, 104, 104, 110, 112, 115, "…", 628, 638, 647, 662, 669]}, "(ζ, ζ, ζ)": {"ζ = 0": [0, 0, 0, 82, 82, 91, 93, 93, 94, 104, 104, 109, 109, 111, 113, 113, 114, 114, 124, 124, 126, 126, 126, 135, 135, 136, "…", 635, 635, 635, 637, 638, 638, 685], "ζ = 1/2*": [72, 72, 80, 80, 85, 85, 88, 88, 95, 95, 102, 102, 109, 109, 109, 109, 116, 116, 119, 119, 124, 124, 135, 135, 138, 138, 149, 149, 165, 165, "…", 613, 613, 617, 617, 620, 620, 649, 649, 654, 654], "ζ = 1": [62, 62, 85, 85, 85, 89, 89, 94, 98, 98, 98, 116, 116, 116, 124, 124, 124, 127, 127, 127, 132, 139, 139, 139, 150, 150, 151, 152, 152, 152, 159, 159, 159, 162, 162, "…", 598, 598, 605, 605, 605, 612, 615, 615, 615, 681, 681, 681]}}, "density_of_states": {"bin_width_cm-1": 40, "percent_of_modes": [0, 3, 11, 9, 8, 9, 9, 7, 10, 7, 8, 4, 0, 3, 0, 7, 2, 0]}, "mean_frequency_cm-1": 299, "mean_frequency_by_element_cm-1": {"Na": 169, "Ca": 231, "Al": 470, "F": 307}, "debye_temperature_of_the_mean_frequency_K": 573, "widest_gap_cm-1": 72, "branch_groups": [{"branches": 110, "range_cm-1": [0, 464], "kinetic_energy_percent": {"F": 68, "Ca": 16, "Na": 11}}, {"branches": 4, "range_cm-1": [536, 548], "kinetic_energy_percent": {"F": 80, "Al": 18}}, {"branches": 12, "range_cm-1": [598, 685], "kinetic_energy_percent": {"Al": 51, "F": 48}}], "zero_point_energy_meV_per_atom": 55.5, "vibrational_free_energy_meV_per_atom": {"50 K": 55, "100 K": 54, "200 K": 43, "298 K": 24, "600 K": -73, "1000 K": -257}, "vibrational_entropy_J_per_K_mol_atoms": {"50 K": 1.4, "100 K": 5.6, "200 K": 14.7, "298 K": 22.3, "600 K": 37.9, "1000 K": 50.3}, "isochoric_heat_capacity_J_per_K_mol_atoms": {"50 K": 3.3, "100 K": 9.3, "200 K": 17.1, "298 K": 20.5, "600 K": 23.7, "1000 K": 24.5}, "isochoric_specific_heat_at_298_K_J_per_g_K": 0.887, "mean_on_site_force_constant_N_per_m": {"Na": 52, "Ca": 145, "Al": 411, "F": 130}, "rms_displacement_along_one_axis_at_298_K_Å": {"Na": 0.157, "Ca": 0.086, "Al": 0.082, "F": 0.109}, "rms_displacement_along_one_axis_at_0_K_Å": {"Na": 0.076, "Ca": 0.047, "Al": 0.045, "F": 0.063}}, "structure": {"cell": {"a": 10.201}, "sites": [["Na", "8a", 0.0844, 0.0844, 0.0844], ["Ca", "12b", 0.4663, 0, 0.25], ["Al", "8a", 0.2472, 0.2472, 0.2472], ["F", "8a", 0.4605, 0.4605, 0.4605], ["F", "24c", 0.1194, 0.136, 0.3058], ["F", "24c", 0.1364, 0.3631, 0.8142]], "relaxed_in": "r²SCAN", "starting_structure": "a measured one from the Crystallography Open Database"}, "ground_state": {"method": "r²SCAN", "program": "dft", "energy_above_hull_meV_per_atom": 0, "magnetic_order": "none"}, "notes_on_the_results": {"notes": ["The zone's boundary is listed only where a wave doubles the cell. The softest mode there has 55% of its kinetic energy on F, 26% on Ca and 12% on Al, and moves the atoms mostly across the wavevector."]}, "run_times": {"this_property": ["r²SCAN single point (42 atoms, 32 k-points): 47 s on 4 vCPUs (AMD EPYC).", "r²SCAN single point, 96 runs: from 16 s (42 atoms, 32 k-points) to 46 s (84 atoms, 16 k-points) on 16 vCPUs (AMD EPYC), summing to 51 min.", "r²SCAN DFPT permittivity and Born charges with their ground state (42 atoms, 3×3×3 k-mesh, further k-points of its own for the field's response): 27 s on 16 vCPUs (AMD EPYC).", "phonopy, phonon spectrum and thermal properties from given force constants (42 atoms): 13 s on 4 vCPUs (Intel Xeon).", "phonopy, phonon density of states from given force constants (42 atoms): 3 s on 4 vCPUs (Intel Xeon).", "phonopy, phonon dispersion from given force constants (42 atoms): 3 s on 4 vCPUs (Intel Xeon).", "Together these used 14 vCPU-hours."]}}